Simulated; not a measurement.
{"formula": "BaFeTeO6", "space_group": "C2", "property": "surface energy and band edges", "of": {"face": "(0 2 1)", "terminations": ["O, with O at 0.11 Å and Te at 0.58 Å beneath it as cut", "2 O, with Fe at 0.49 Å beneath it as cut"]}, "method": {"name": "r²SCAN on a slab", "program": "dft"}, "notes": ["The cut breaks 5.2 Ba–O (2.69 to 2.70 Å), 2.6 Fe–O (1.86 Å) and 2.6 Te–O (1.96 Å) bonds per nm², for the two new faces together.", "The slab's two sides differ, so its energy and stress are their means, and any pair of numbers is in the order of the terminations.", "The slab is bare and stoichiometric. A learned potential (PET-OMat) chose its cut.", "The values leave out spin–orbit coupling.", "The remaining notes are on the crystal's structure and ground state.", "r²SCAN can choose the wrong magnetic order, or give one to a crystal that really has none."], "caution": "Some of these results are doubtful; see the notes after them.", "values": {"mean_surface_energy_J_per_m2": null, "ionisation_energy_eV": null, "electron_affinity_eV": null}, "structure": {"cell": {"a": 5.286, "b": 8.738, "c": 5.794, "beta": 91.95}, "sites": [["Ba", "2a", 0, 0, 0], ["Fe", "2b", 0, 0.6752, 0.5], ["Te", "2b", 0, 0.3368, 0.5], ["O", "4c", 0.1093, 0.5137, 0.6859], ["O", "4c", 0.1839, 0.2059, 0.7041], ["O", "4c", 0.1936, 0.8169, 0.6758]], "relaxed_in": "r²SCAN", "starting_structure": "a calculated one from the Alexandria database", "slab": {"atoms": 90, "thickness_A": 17.4, "surface_cell": {"a": 7.79, "b": 10.57, "gamma": 68.6}}}, "ground_state": {"method": "r²SCAN", "program": "dft", "energy_above_hull_meV_per_atom": 0, "magnetic_order": "antiferromagnetic"}, "notes_on_the_results": {"notes": ["Those differ slightly, which adds to the error of any difference between the runs, and can by itself fail a check.", "As cut, the slab has an electric field inside, from a polar cut or from charge that passes between its sides, and it wasn't relaxed. Another termination of this face needn't have one. Such a field tilts a slab's levels, and makes its energy depend on its thickness. So its figures are unreliable, and none is given as a value.", "In r²SCAN+U (U = 2.5 eV on Fe) the crystal has a gap of 0.41 eV. Here it's relaxed and cut without the U, which our slabs keep only for closed shells, or for magnets with a clear gap. The slab's d or f electrons may still have settled in other orbitals than the crystal's, which isn't checked directly.", "The remaining notes are on the crystal's structure and ground state.", "The crystal's relaxation began in space group P312 with 9 atoms in the primitive cell, and didn't keep that symmetry.", "Without a U, the gap in r²SCAN of a compound with moments on an open d shell can be several times too narrow."], "on_the_method": {"known_error": "None applies, since it gives no value."}}, "run_times": {"this_property": ["The learned potential PET-OMat, first guess at the structure, which DFT may not use (18 atoms): 10 s on 4 vCPUs (Intel Xeon).", "The learned potential PET-OMat, screening and relaxations of candidate slabs, 6 runs: from 96 s (at most 96 atoms, 1 face) to 8.9 min (at most 96 atoms, 13 faces) on 16 vCPUs (AMD EPYC), summing to 21 min.", "r²SCAN single point, 32 runs (spin-polarised): from 20 s (18 atoms, 120 k-points) to 14 min (90 atoms, 48 k-points, cell with vacuum) on 16 vCPUs (AMD EPYC), summing to 1.9 h.", "r²SCAN single point (108 atoms, 55 k-points, spin-polarised, cell with vacuum): 15 min on 32 vCPUs (AMD EPYC).", "r²SCAN relaxation in a fixed cell, 7 runs (spin-polarised, cell with vacuum): from 72 s (36 atoms, 15 k-points, 6 steps) to 8.2 min (54 atoms, 56 k-points, 10 steps) on 16 vCPUs (AMD EPYC), summing to 30 min.", "HSE06 single point with band energies (18 atoms, 24 k-points, bands at 3 k-points, spin-polarised): 45 s on 16 vCPUs (AMD EPYC).", "r²SCAN single point with band energies (18 atoms, 24 k-points, bands at 1 k-point, spin-polarised): 24 s on 4 vCPUs (AMD EPYC).", "r²SCAN single point with band energies, 3 runs (spin-polarised): from 17 s (18 atoms, 72 k-points, bands at 1 k-point) to 4.7 min (90 atoms, 12 k-points, bands at 17 k-points, cell with vacuum) on 16 vCPUs (AMD EPYC), summing to 8.8 min.", "HSE06 single point, with its SCF unconverged (36 atoms, 16 k-points, spin-polarised, cell with vacuum): 6.6 min on 16 vCPUs (AMD EPYC).", "HSE06 single point (36 atoms, 16 k-points, spin-polarised, cell with vacuum): 3.0 h on 16 vCPUs (AMD EPYC).", "HSE06 single point, 2 runs (spin-polarised, cell with vacuum): 2.1 min (36 atoms, 8 k-points) and 5.3 min (54 atoms, 6 k-points) on 16 vCPUs (AMD EPYC).", "Together these used 106 vCPU-hours.", "These runs were for 8 cuts of its faces together."]}}